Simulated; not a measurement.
{"formula": "ZnGa2Se4", "space_group": "I-4", "property": "relaxed structure and ground state", "method": {"name": "BLYP", "program": "dft", "in_general": "The crystal is relaxed with density functional theory in a plane-wave PAW code, using BLYP, a GGA functional, with spin. DFT starts from a learned potential's guess (PET-MAD or PET-OMat) where that lies near the starting structure, and from the starting structure too where the guess goes far. A few collinear magnetic orders are tried wherever a moment survives, and the relaxation keeps the starting symmetry unless such an order lowers it. All this is at 0 K, for perfectly ordered crystals, without zero-point energy, spin–orbit coupling, a Hubbard U or long-range dispersion forces."}, "structure": {"cell": {"a": 5.767, "c": 11.323}, "sites": [["Zn", "2a", 0, 0, 0], ["Ga", "2b", 0, 0, 0.5], ["Ga", "2c", 0, 0.5, 0.25], ["Se", "8g", 0.2393, 0.2535, 0.6309]], "relaxed_in": "BLYP", "starting_structure": "a calculated one from the Materials Project", "before_relaxation": {"space_group": "I-4", "cell": {"a": 5.561, "c": 10.953}, "sites": [["Zn", "2a", 0, 0, 0], ["Ga", "2b", 0, 0, 0.5], ["Ga", "2c", 0, 0.5, 0.25], ["Se", "8g", 0.2357, 0.2572, 0.6322]]}}, "values": {"volume_Å3_per_atom": 26.9, "density_g_per_cm3": 4.59, "formation_energy_eV_per_atom": -0.665, "band_gap_eV": 1.13, "least_direct_gap_eV": 1.13, "magnetic_order": "none"}, "notes_on_the_results": {"notes": ["Relaxed ZnGa₂Se₄: space group I-4, 7 atoms in the primitive cell, 26.90 Å³ per atom, 4.59 g/cm³", "Neighbours: Zn has 4 Se at 2.55 Å [ZnSe₄ tetrahedron]. Ga1 has 4 Se at 2.50 Å [GaSe₄ tetrahedron]. Ga2 has 4 Se at 2.49 Å [GaSe₄ tetrahedron, angles 107 to 115°]. Se has 2 Ga at 2.49 and 2.50 Å and 1 Zn at 2.55 Å.", "Formation energy: −0.665 eV per atom, from hcp Zn (space group P6_3/mmc), α-Ga (space group Cmce) and trigonal Se (space group P3_121).", "Magnetism: no moments survive from a start with parallel spins.", "Band gap (BLYP): 1.13 eV, direct, at Γ."]}, "run_times": {"this_calculation": ["BLYP single point, 2 runs (7 atoms): 5 s (4×4×4 k-mesh, spin-polarised) and 12 s (200 k-points) on 4 vCPUs.", "BLYP relaxation (7 atoms, 4×4×4 k-mesh, 6 steps): 7 s on 4 vCPUs (AMD EPYC).", "BLYP single point with band energies, 2 runs (7 atoms, 4×4×4 k-mesh): 4 s (bands at 3 k-points) and 8 s (bands at 62 k-points) on 4 vCPUs (AMD EPYC).", "Together these used 2.4 vCPU-minutes."]}}